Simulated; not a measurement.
{"formula": "Pd7Bi2Se2", "space_group": "C2/m", "property": "electric field gradients and quadrupole couplings", "method": {"name": "r²SCAN", "program": "dft", "known_error": "In our tests on 74 crystals, 83 quadrupole couplings of various elements lay typically 10% from the measured ones, and within 25% four times in five, though small ones can be far off."}, "notes": ["The gradients are for atoms at rest. Vzz is the tensor's principal value of largest size. A coupling is the size of eQVzz/h, for the isotope's tabulated quadrupole moment Q (Stone, IAEA, INDC(NDS)-0833, 2021, and for Bi arXiv:2503.19488). A site's number counts its element's sites in the structure's order. The gradients are calculated with harder PAW data than usual, which can change the gradients at elements other than Bi by about a tenth.", "Spin–orbit coupling is left out, which can move the gradients at and beside Bi. In our tests it moved some heavy elements' by next to nothing, and Bi's in Bi₂Se₃ by over half."], "caution": "Some of these results are doubtful; see the notes after them.", "structure": {"cell": {"a": 8.635, "b": 9.054, "c": 5.736, "beta": 110.06}, "sites": [["Pd", "2a", 0, 0, 0], ["Pd", "4i", 0.1755, 0, 0.508], ["Pd", "8j", 0.1703, 0.2525, 0.1783], ["Bi", "4h", 0, 0.2694, 0.5], ["Se", "4i", 0.2737, 0, 0.9746]], "relaxed_in": "r²SCAN", "starting_structure": "a calculated one from the Alexandria database"}, "values": {"sites": {"Pd1": {"Vzz_1e21_V_per_m2": null}, "Pd2": {"Vzz_1e21_V_per_m2": null}, "Pd3": {"Vzz_1e21_V_per_m2": null}, "Bi": {"Vzz_1e21_V_per_m2": -44.9, "asymmetry": 0.03, "Vzz_axis": "at 17° to its shortest bond (to Pd)", "isotope": "209Bi", "quadrupole_coupling_size_MHz": 458, "highest_NQR_line_MHz": 76.3}, "Se": {"Vzz_1e21_V_per_m2": -18.2, "asymmetry": 0.32}}}, "ground_state": {"method": "r²SCAN", "program": "dft", "energy_above_hull_meV_per_atom": 82, "magnetic_order": "none"}, "notes_on_the_results": {"notes": ["In 10²¹ V/m², Vzz comes out as +2.72 (asymmetry 0.34) at Pd1, −2.05 (asymmetry 0.40) at Pd2 and −4.69 (asymmetry 0.98) at Pd3. That isn't given as a value, since it's what is left of large parts that cancel, on which our codes have disagreed.", "By Löwdin's projections, Bi's p orbital along the axis of Vzz holds 1.12 electrons, and the two across it 0.94 each on average. These counts move charge from anions to cations, so they compare only between sites with like neighbours, and to about 0.03 electron. In our tests an imbalance of under 0.2 electron followed the gradient poorly.", "At Se, a coarser mesh of k-points may change the gradient by up to a quarter, or by 0.04 × 10²¹ V/m² where it is small.", "Where the asymmetry is near 1, Vzz's sign and axis say little."]}, "run_times": {"this_property": ["r²SCAN single point with electric field gradients, 2 runs (11 atoms, 800 eV cutoff): 54 s (432 k-points) and 69 s (972 k-points) on 16 vCPUs.", "r²SCAN single point (11 atoms, 432 k-points): 12 s on 16 vCPUs (AMD EPYC).", "Together these used 36 vCPU-minutes."]}}